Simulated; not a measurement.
{"formula": "CsScVI6", "space_group": "P312", "property": "refractive index and optical absorption", "method": {"name": "r²SCAN+U+rVV10 by independent particles, moved to HSE06's gap, without excitons, local fields, phonons or spin–orbit coupling", "program": "dft", "known_error": "We have no test on magnets, and in our tests on 54 other crystals with direct gaps over 1.2 eV, it missed the refractive index measured below the gap by 3% on average."}, "notes": ["In a magnet one shift for all transitions is crude, and those within an ion's own shell, which colour many such crystals, are missing. If p, d or f levels of I form a band edge, spin–orbit coupling mixes them, which can brighten a weak or forbidden transition, though not one that parity forbids.", "The onsets share the error of HSE06's gap. In our tests on 44 magnetic insulators of 3d metals, HSE06 missed the measured gap, mostly an edge of absorption, by 0.7 eV on average, and was usually too wide.", "The remaining notes are on the crystal's structure and ground state.", "In our tests on five chlorides and bromides, the gap in r²SCAN with a U was up to 1.5 eV too narrow.", "r²SCAN+U+rVV10 can choose the wrong magnetic order, or give one to a crystal that really has none."], "caution": "The crystal's structure or ground state is in some doubt; see the notes after the results.", "structure": {"cell": {"a": 7.33, "c": 8.716}, "sites": [["Cs", "1a", 0, 0, 0], ["Sc", "1d", "1/3", "2/3", 0.5], ["V", "1f", "2/3", "1/3", 0.5], ["I", "6l", 0.3605, 0.0022, 0.6891]], "relaxed_in": "r²SCAN+U+rVV10 (U = 1 eV on V)", "starting_structure": "a calculated one from the Alexandria database"}, "values": {"refractive_index_at_long_wavelengths": 1.94, "electronic_permittivity": 3.75, "refractive_index_at_589_nm": 2.02, "refractive_index_at_589_nm_by_polarisation": {"across c": 2.04, "along c": 1.98}, "birefringence_at_long_wavelengths": 0.042, "birefringence_at_589_nm": 0.061, "abbe_number": 14, "onset_of_direct_absorption_at_1_per_μm_eV": 3.08, "onset_above_band_gap_eV": 0.08, "onset_of_direct_absorption_at_10_per_μm_eV": 3.89, "direct_absorption_at_589_nm_per_μm": 0, "efficiency_of_an_ideal_solar_cell_0.5_μm_thick_by_direct_absorption_percent": 2.5}, "ground_state": {"method": "r²SCAN+U+rVV10", "program": "dft", "energy_above_hull_meV_per_atom": 65, "magnetic_order": "ferromagnetic", "kind_of_order_is_decided_in_this_method": false}, "notes_on_the_results": {"notes": ["Every transition is moved up by 0.95 eV, which makes the least direct gap 3.06 eV, as in HSE06. The band gap in HSE06 is 2.99 eV, and without phonons nothing is absorbed between the two.", "The transition across r²SCAN+U+rVV10's least direct gap, at M, is forbidden or nearly so: its Kane energy 2|p|²/m is under 0.01 eV. The first transition at that point whose mean Kane energy is 1 eV or more lies 2.49 eV higher.", "The polarisations' onsets lie close together: their spread, from where one reaches 1 per μm to where all do, is 0.02 eV.", "Up to 10 eV, the mean ε₂, smoothed by 0.1 eV, has 6 peaks, of which the lowest in energy and the most prominent are 0.66 at 3.2 eV, 3.6 at 5.1 eV, 3.8 at 7.3 eV and 4.6 at 9.0 eV.", "Sunlight (AM1.5G) offers 1.9 mA/cm² above the band gap of 2.99 eV, of which a film 500 nm thick on a mirror, with no reflection at its front, absorbs 1.0 by direct transitions. With only the radiative loss of a perfect absorber with that gap, a film's efficiency would be 2.5%.", "The remaining notes are on the crystal's structure and ground state.", "The magnetic order is undecided, since the lowest states are too close to rank with confidence. The spins lie 7.3 Å or more apart and hardly couple, so they would be paramagnetic at all but the lowest temperatures."]}, "run_times": {"this_property": ["HSE06 single point with band energies (9 atoms, 3×3×3 k-mesh, bands at 5 k-points, spin-polarised): 1.8 min on 16 vCPUs (Intel Xeon).", "r²SCAN+U+rVV10 single point with independent-particle optics (9 atoms, 150 k-points, 146 bands, k·p interpolation between the k-points, spin-polarised): 75 s on 16 vCPUs (Intel Xeon).", "r²SCAN+U+rVV10 single point with independent-particle optics (9 atoms, 150 k-points, 1 k-point for the optics, 32 empty bands, spin-polarised): 2.0 min on 16 vCPUs (Intel Xeon).", "Together these used 81 vCPU-minutes."]}}